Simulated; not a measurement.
{"formula": "SrAg2F8", "space_group": "I422", "property": "Bader charges", "method": {"name": "r²SCAN, with Bader's analysis of the density", "program": "our DFT code", "known_error": "In our tests on over 100 crystals, our DFT code's and VASP's mean charges of an element differed by 0.01 e in the median, and by about 0.3 e at most, in perchlorates, where our DFT code's match a calculation with all the electrons."}, "notes": ["A Bader charge is not an oxidation state: in a salt it's usually smaller, and in an alloy it also counts how the atoms share the space.", "Our own script averages the atoms' charges, and gives any maximum of the density on a bond between two like atoms of a non-metal or metalloid to those atoms.", "The remaining notes are on the crystal's structure and ground state.", "In our tests on oxides and fluorides of Cu or Ag that is beyond divalent, the gap in r²SCAN was typically 45 to 65% narrower than HSE06's, which may itself be too wide."], "values": {"mean_charges_e": {"Ag": 1.55, "Sr": 1.76, "F": -0.61}, "mean_basin_volumes_Å3": {"Ag": 14.2, "Sr": 16.5, "F": 15.5}}, "structure": {"cell": {"a": 5.582, "c": 11.26}, "sites": [["Ag", "4d", 0, 0.5, 0.25], ["Sr", "2a", 0, 0, 0], ["F", "16k", 0.1703, 0.3194, 0.8684]], "relaxed_in": "r²SCAN", "starting_structure": "a calculated one, made by putting other elements into a structure from the Materials Project or the Crystallography Open Database and relaxing it with the learned potential PET-OMat"}, "ground_state": {"method": "r²SCAN", "program": "our DFT code", "energy_above_hull_meV_per_atom": 0, "magnetic_order": "none"}, "notes_on_the_results": {"notes": ["The basins leave out 4% of the cell, where the density is under 0.001 electrons per bohr³."]}, "run_times": {"this_property": ["Our DFT code, r²SCAN single point with Bader charges (11 atoms, 245 k-points): 10 s on 4 vCPUs (AMD EPYC)."]}}